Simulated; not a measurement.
{"formula": "ZrTiRu", "space_group": "Cmcm", "property": "Bader charges", "method": {"name": "r²SCAN, with Bader's analysis of the density", "program": "our DFT code", "known_error": "In our tests on over 100 crystals, our DFT code's and VASP's mean charges of an element differed by 0.01 e in the median, and by about 0.3 e at most, in perchlorates, where our DFT code's match a calculation with all the electrons."}, "notes": ["A Bader charge is not an oxidation state: in a salt it's usually smaller, and in an alloy it also counts how the atoms share the space.", "Our own script averages the atoms' charges, and gives any maximum of the density on a bond between two like atoms of a non-metal or metalloid to those atoms.", "Electrons between the atoms, as in an electride, count as an atom's unless the density has a maximum there."], "structure": {"cell": {"a": 3.208, "b": 13.995, "c": 4.608}, "sites": [["Zr", "4c", 0, 0.0824, 0.25], ["Ti", "4c", 0, 0.7668, 0.25], ["Ru", "4c", 0, 0.4151, 0.25]], "relaxed_in": "r²SCAN", "starting_structure": "a calculated one from the Alexandria database"}, "values": {"mean_charges_e": {"Zr": 1.19, "Ti": 0.71, "Ru": -1.91}, "mean_basin_volumes_Å3": {"Zr": 14.9, "Ti": 13.5, "Ru": 23.3}}, "ground_state": {"method": "r²SCAN", "program": "our DFT code", "energy_above_hull_meV_per_atom": 51, "magnetic_order": "none"}, "run_times": {"this_property": ["Our DFT code, r²SCAN single point with Bader charges (6 atoms, 900 k-points): 37 s on 4 vCPUs (Intel Xeon)."]}}